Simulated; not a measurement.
{"material": "amorphous Si₁₃Se₆₈S₁₉", "family": "selector and phase-change alloys", "design": {"base": "Se", "second": "Si", "second_percent": 13, "third": "S", "third_percent": 19, "fourth": null, "fourth_percent": 0}, "nominal_atomic_percent": {"S": 19.0, "Se": 68.0, "Si": 13.0}, "method": "One cell of this glass, which learned potentials quenched from the melt and DFT then relaxed. One cell's values scatter about the glass's. The melts were cooled under a load, which was chosen to bring six trial glasses near their measured densities. So fast a quench leaves more disorder than a real glass has, and the composition may really crystallise or unmix. VASP then calculated the cells in r²SCAN+rVV10 at one k-point, without spin. A cell counts as relaxed if no force is over 0.15 eV/Å. A learned potential proposes how the ions follow a strain or a field, and directions in which it slides are pinned. That can leave one cell's modulus a fifth too high. The moduli are Voigt's averages, an upper bound. Neighbours are counted within 0.4 Å of the sum of their covalent radii but not across four-membered rings, and their means are over the atoms. The mean bond length averages each kind of bond's median. The formation energy is from the elements' crystals and molecules, whose runs had their own cutoff and k-meshes, with no correction. The electrons' responses are plain r²SCAN's. The spectrum is of independent electrons on a finer mesh, with the empty bands raised by HSE06's shift. Tauc's line is fitted where α is 100,000 to 400,000 per cm. The index is at 1550 nm, from that spectrum alone. The index leaves out the defects' absorption, below the Tauc gap or under 0.25 eV in r²SCAN. A nearly gapless cell's index can be a fifth from the others'.", "check_against_measurements": {"summary": "Against measurements on chalcogenide films and glasses, this method's mean error, and its root-mean-square error in a change, were: density 3% low and 4% (32 cases, and 1 with no value); Young's modulus 14% low and 20% (32 cases); index 7% high and 11% (18 cases); dielectric constant κ 4% high and 24% (8 cases, and 2 with no value); Tauc gap 22% low and 29% (27 cases). Over amorphous materials of all sorts, they were 1% high and 2% for 50 bond lengths, and 1% high and 13% for 53 coordination numbers. Between like materials the Tauc gap did no better than predicting no change. There were too few cases to judge dielectric constant κ. No formation energy or thermal conductivity was compared.", "properties": {"density": {"bar": "met", "least_change_taken_as_resolved": "10%"}, "Young's modulus": {"bar": "missed, with an error in a change of 20%, against a bar of 13% and 44% for predicting no change", "least_change_taken_as_resolved": "22%"}, "refractive index": {"bar": "missed, with an error in a change of 11%, against a bar of 3.5% and 22% for predicting no change", "least_change_taken_as_resolved": "13%"}, "mean bond length": {"bar": "missed, with an error in a change of 2.7% among films, against a bar of 2% and 22% for predicting no change", "least_change_taken_as_resolved": "4%"}, "mean coordination number": {"bar": "missed, with an error in a change of 13% (15% among films), against a bar of 10% and 69% for predicting no change", "least_change_taken_as_resolved": "17%"}}, "failed": {"Tauc gap, between like materials": "an error in a change of 29%, against a bar of 9% and 24% for predicting no change"}}, "atoms_in_the_cell": {"S": 19, "Se": 68, "Si": 13}, "density_g_per_cm3": 3.573, "youngs_modulus_gpa": 12.522, "mean_coordination": 2.28, "mean_bond_length_angstrom": 2.285, "formation_energy_ev_per_atom": -0.127, "static_dielectric_constant": 8.058, "refractive_index": 2.431, "tauc_gap_ev": 1.595, "bulk_modulus_gpa": 10.232, "shear_modulus_gpa": 4.831, "electronic_dielectric_constant": 5.927, "hse06_gap_between_levels_at_gamma_ev": 1.457, "failures": [], "structure_from_the_learned_potential": {"cubic_cell_side_angstrom": 14.386, "positions_angstrom": {"S": [[12.689, 2.417, 11.568], [2.646, 6.376, 8.42], [8.727, 12.315, 5.486], [7.597, 5.353, 4.276], [5.191, 4.66, 1.743], [10.379, 11.759, 4.373], [11.469, 5.471, 4.755], [0.358, 9.156, 13.977], [7.747, 11.889, 1.231], [1.592, 12.284, 0.668], [13.197, 5.736, 12.762], [12.033, 3.615, 0.538], [0.984, 4.743, 1.123], [14.344, 14.211, 7.551], [14.372, 0.098, 3.044], [12.963, 6.883, 1.707], [5.639, 10.159, 13.425], [13.358, 0.042, 14.057], [8.329, 4.514, 0.888]], "Se": [[13.692, 2.881, 5.626], [2.762, 0.819, 10.354], [0.457, 2.401, 2.241], [9.393, 2.381, 4.299], [0.285, 10.673, 12.321], [1.16, 14.099, 11.552], [7.018, 11.16, 4.683], [7.16, 7.822, 1.826], [3.928, 2.184, 13.904], [1.21, 5.126, 7.246], [0.089, 8.858, 8.888], [3.92, 9.758, 0.476], [1.502, 9.201, 2.789], [12.846, 9.952, 11.119], [12.297, 6.257, 6.658], [8.498, 12.151, 9.586], [5.066, 4.012, 8.729], [3.862, 12.696, 7.49], [12.563, 8.949, 4.327], [9.248, 8.353, 5.176], [6.266, 12.391, 2.856], [5.435, 1.423, 6.338], [1.325, 2.921, 4.31], [7.726, 0.801, 3.531], [11.027, 12.755, 7.794], [12.925, 11.512, 1.876], [9.322, 10.022, 12.669], [6.699, 11.312, 10.813], [11.158, 10.38, 7.678], [9.367, 1.271, 0.05], [11.494, 10.475, 13.158], [6.748, 3.105, 7.377], [12.937, 13.379, 9.017], [2.15, 11.743, 8.827], [8.987, 7.636, 12.745], [3.884, 7.459, 0.224], [4.6, 7.313, 11.075], [6.178, 7.178, 7.128], [3.722, 9.361, 10.058], [0.895, 1.023, 13.576], [4.392, 3.12, 11.825], [4.629, 13.728, 10.924], [10.706, 7.13, 1.711], [5.649, 10.07, 9.057], [2.808, 9.213, 6.129], [2.863, 13.793, 5.696], [0.102, 6.706, 5.916], [10.264, 14.22, 1.758], [6.181, 1.515, 0.072], [14.374, 2.036, 7.691], [6.306, 12.161, 13.979], [7.285, 13.769, 8.336], [4.021, 5.231, 5.19], [6.372, 0.633, 10.105], [9.982, 1.747, 9.115], [9.762, 0.234, 12.353], [11.257, 1.217, 3.326], [9.421, 5.254, 7.899], [2.848, 6.959, 12.566], [6.096, 4.701, 12.522], [8.049, 7.368, 10.648], [9.842, 7.206, 9.132], [5.778, 1.918, 4.077], [5.482, 8.178, 3.472], [0.018, 11.282, 5.804], [11.11, 3.647, 8.246], [9.819, 4.075, 12.084], [3.055, 12.345, 3.847]], "Si": [[10.863, 9.959, 5.446], [7.067, 5.577, 2.216], [4.405, 5.725, 7.38], [1.812, 10.58, 4.604], [1.157, 10.144, 7.481], [10.604, 2.094, 11.271], [0.492, 10.534, 1.215], [11.981, 4.008, 12.831], [14.197, 13.329, 1.321], [6.418, 3.786, 0.199], [13.466, 5.206, 0.479], [5.919, 6.476, 4.978], [10.925, 7.391, 3.969]]}}, "structure_relaxed_by_dft": {"cubic_cell_side_angstrom": 14.339, "positions_angstrom": {"S": [[12.436, 2.27, 11.575], [2.715, 6.54, 8.514], [8.814, 12.464, 5.434], [7.486, 5.258, 4.321], [5.073, 4.826, 1.668], [10.373, 11.691, 4.313], [11.415, 5.43, 4.934], [0.136, 8.801, 13.855], [7.933, 11.31, 1.498], [1.258, 12.162, 0.443], [13.139, 5.568, 12.816], [11.962, 3.437, 0.634], [0.989, 4.55, 1.129], [0.103, 14.267, 7.58], [14.094, 14.239, 3.026], [12.908, 6.691, 1.843], [5.772, 10.141, 13.332], [13.045, 0.058, 14.023], [8.208, 4.199, 1.043]], "Se": [[13.769, 3.014, 5.66], [2.593, 0.701, 10.314], [0.485, 2.307, 2.249], [9.18, 2.296, 4.249], [0.98, 9.744, 12.043], [0.991, 13.929, 11.501], [7.045, 11.214, 4.974], [7.385, 7.705, 1.824], [3.575, 2.417, 13.874], [1.266, 5.207, 7.544], [14.225, 8.555, 8.106], [3.826, 9.895, 0.084], [1.383, 9.205, 2.606], [13.433, 9.959, 10.681], [12.003, 6.146, 6.903], [8.364, 12.271, 9.265], [5.051, 4.096, 8.674], [3.74, 12.53, 7.48], [12.551, 8.881, 4.412], [9.227, 8.353, 5.304], [6.288, 11.987, 2.922], [5.262, 1.543, 6.236], [1.413, 2.745, 4.303], [7.546, 0.734, 3.438], [11.074, 12.944, 7.588], [12.577, 11.274, 1.626], [10.1, 10.862, 11.93], [6.878, 11.419, 10.831], [11.159, 10.559, 7.687], [8.864, 0.739, 0.205], [12.28, 11.605, 11.996], [6.668, 3.164, 7.27], [12.846, 13.598, 8.953], [1.913, 11.554, 8.756], [10.034, 8.622, 12.849], [3.938, 7.592, 0.425], [4.921, 7.128, 11.297], [6.215, 7.292, 7.087], [3.976, 9.105, 10.194], [0.667, 0.922, 13.525], [4.306, 3.059, 11.745], [4.526, 13.638, 10.883], [10.647, 6.989, 1.857], [5.856, 9.949, 9.219], [2.778, 9.269, 5.814], [2.846, 13.714, 5.698], [14.335, 6.931, 6.328], [10.171, 14.031, 1.919], [5.595, 1.471, 0.384], [0.135, 2.123, 7.699], [6.758, 11.956, 14.117], [6.893, 13.729, 8.06], [3.917, 5.432, 5.206], [6.117, 0.67, 9.872], [9.612, 1.768, 9.224], [9.42, 0.182, 12.302], [11.144, 1.147, 3.457], [9.397, 5.386, 8.164], [3.166, 6.678, 12.748], [6.236, 4.321, 12.444], [8.609, 7.713, 11.281], [9.968, 7.349, 9.346], [5.591, 1.922, 3.952], [5.643, 8.208, 3.366], [0.011, 11.448, 5.545], [10.889, 3.522, 8.338], [9.707, 4.096, 12.205], [3.107, 12.43, 3.703]], "Si": [[10.849, 9.971, 5.491], [7.029, 5.485, 2.239], [4.433, 5.867, 7.379], [1.763, 10.677, 4.286], [1.156, 10.207, 7.089], [10.322, 2.076, 11.371], [0.237, 10.392, 0.991], [11.875, 3.872, 12.886], [13.855, 13.172, 1.267], [6.261, 3.664, 0.304], [13.385, 5.026, 0.567], [5.909, 6.539, 4.947], [10.875, 7.351, 4.103]]}}, "run_times": ["melt and quench on a learned NEP in LAMMPS, and an anneal on PET-MAD-S 1.6, 6 runs (100 atoms): 1,001 to 1,300 s each on 4 vCPUs (AMD EPYC).", "r²SCAN+rVV10 relaxation in VASP, 6 runs (100 atoms): 644 to 3,595 s each on 16 vCPUs (AMD EPYC, Intel Xeon).", "r²SCAN response to a field in VASP, 4 runs (100 atoms): 1,930 to 2,475 s each on 16 vCPUs (AMD EPYC).", "r²SCAN+rVV10 force constants in VASP, 4 runs (100 atoms): 571 to 1,248 s each on 16 vCPUs (AMD EPYC, Intel Xeon).", "r²SCAN+rVV10 elastic constants in VASP, 6 runs (100 atoms): 1,049 to 1,525 s each on 16 vCPUs (AMD EPYC).", "HSE06 levels in VASP, 4 runs (100 atoms): 185 to 343 s each on 16 vCPUs (AMD EPYC).", "r²SCAN optical spectrum in VASP, 4 runs (100 atoms): 672 to 1,156 s each on 16 vCPUs (AMD EPYC)."]}